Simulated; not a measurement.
{"formula": "Mg5Ga6", "space_group": "Cmmm", "property": "optical response and colour of a metal", "method": {"name": "r²SCAN", "program": "dft", "known_error": "In our tests on 21 metals, its reflectance near 633 nm missed the measured one by 4 percentage points in the median, but by 19 to 28 in copper, TiN and AuAl₂, and in an earlier test by 38 in VN."}, "notes": ["The spectrum is that of independent particles, without local fields or spin–orbit coupling. The free electrons' damping isn't calculated, but taken as 0.1 eV. The transitions between bands are smeared by 0.1 eV, and their lifetimes, which would smooth peaks and dips, are left out.", "A reflectance is a flat surface's at normal incidence, and the colour is that of its mirror reflection in daylight. They and ε are means over polarisations. The film is free-standing and has that mean ε, and the sunlight is AM1.5G. The sphere is far smaller than the wavelength, and a value for a range is a mean over photon energy. The dip is the lowest clear local minimum from 390 to 750 nm, and its place is only rough.", "The lowest plasmon is taken as the first energy at which ε₁ rises through zero with an ε₂ under 2, or under 5 if that zero is sharp. The strongest peak of energy loss can lie far higher. Over 8 eV ε₁ often grazes zero, so the plasmon can be many eV wide, and another zero could have counted. Its energy hasn't been tested against measurement."], "caution": "The crystal's structure or ground state is in some doubt; see the notes after the results.", "structure": {"cell": {"a": 4.116, "b": 26.848, "c": 3.917}, "sites": [["Mg", "2a", 0, 0, 0], ["Mg", "4i", 0, 0.3782, 0], ["Mg", "4j", 0, 0.1979, 0.5], ["Ga", "4i", 0, 0.2772, 0], ["Ga", "4j", 0, 0.0956, 0.5], ["Ga", "4j", 0, 0.4553, 0.5]], "relaxed_in": "r²SCAN", "starting_structure": "a calculated one from the Alexandria database"}, "values": {"unscreened_plasma_energy_of_free_electrons_eV": 6.07, "least_unscreened_plasma_energy_over_polarisations_eV": 3.25, "polarisation_of_plasmon_and_onset": "along c", "lowest_plasmon_eV": 13.23, "interband_onset_eV": null, "reflectance_percent": {"450 nm": 66, "550 nm": 61, "633 nm": 64, "650 nm": 63}, "permittivity_at_633_nm": {"ε1": 10, "ε2": 31}, "dip_in_reflectance": {"wavelength_nm": 520, "reflectance_percent": 59}, "interband_ε2": {"0.5 eV": 55, "0.75 eV": 31, "1 eV": 20, "1.25 eV": 13, "1.5 eV": 12, "2 eV": 31, "3 eV": 21, "5 eV": 3.7}, "colour_CIELAB": {"L*": 83, "a*": 5, "b*": -3, "C*": 5}, "sunlight_absorbed_by_an_opaque_piece_percent": 34, "daylight_through_a_10_nm_film_percent": 13, "width_of_hyperbolic_range_eV": 0.34, "absorption_of_a_small_sphere_in_water_um2_per_um3": {"400 to 700 nm": 11, "700 to 1350 nm": 4.7}, "mean_interband_ε2_from_800_to_2500_nm": 24}, "ground_state": {"method": "r²SCAN", "program": "dft", "energy_above_hull_meV_per_atom": 31, "magnetic_order": "none"}, "notes_on_the_results": {"notes": ["The free electrons' plasma energy is 6.07 eV (5.9 along a, 3.2 along b and 8.1 along c). The plasmon is given for light polarised along c, where the crystal conducts best. That polarisation's ε₁ first rises through zero at 2.53 eV, but with an ε₂ of 10 that is too damped to count as a plasmon. The lowest zero that is sharp, or has little loss, is the plasmon at 13.23 eV.", "Up to 8 eV, the mean ε₂ of the transitions between bands has a local peak of 33 at 2.6 eV. For light polarised along c, the ε₂ of the transitions between bands is already over 1 at 0.3 eV, the lowest energy that is looked at, so no onset is given. A clear window, in which it stays under 1 just above the plasmon, is looked for only where the plasmon lies under 5 eV.", "At 633 nm, by axis, ε is 16 + 35i along a, 27 + 46i along b and −11 + 10i along c. Depending on the polarisation, it reflects 58% along a, 62% along b and 71% along c, a contrast of 12 points by the unrounded values.", "Between 0.5 and 5 eV, a small sphere of it in water absorbs with its most prominent peak at 2.31 eV, where its cross-section for each volume is 14 μm² per μm³ and ε is −3.7 + 8.1i for the polarisation that absorbs most. By 5 eV that cross-section has risen further, to 71. The sphere's plasmon needs ε₁ near −3.5 and a small ε₂.", "From 1.52 eV to 1.86 eV the crystal is hyperbolic: ε₁ is negative for one polarisation and positive for another, and in both larger in size than ε₂. The loss matters least at 1.66 eV, where ε is 17 + 19i along a, 21 + 18i along b and −14 + 12i along c. Its lower end is set by the positive ε₁, and just beyond it ε is 15 + 15i along b. Its upper end is set by the positive ε₁, and just beyond it ε is 33 + 34i along b.", "The remaining notes are on the crystal's structure and ground state.", "The crystal's relaxation moved far from the starting structure.", "Learned potentials relaxed some other structures of this formula and put them higher, and DFT didn't calculate them, so one may still be lower."]}, "run_times": {"this_property": ["r²SCAN single point with independent-particle optics (11 atoms, 288 k-points, 144-point k-mesh for the optics, 130 bands, k·p interpolation between the k-points): 1.9 min on 4 vCPUs (AMD EPYC)."]}}